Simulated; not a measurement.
{"formula": "Ba2SI2", "space_group": "R-3m", "property": "effective masses", "method": {"name": "r²SCAN+rVV10 without spin–orbit coupling or phonons, as the bare bands' conductivity masses, averaged over each edge's carriers at 300 K", "program": "The DFT code and BoltzTraP2 26.3.1", "known_error": "In our tests against HSE06 with spin–orbit coupling, r²SCAN's mean masses were 8% off for the electrons of 12 semiconductors and 13% off for the holes of nine, which were mostly too light."}, "notes": ["A carrier's mass is the harmonic mean over directions.", "The distance to the next band is the least at one k-point, among the states within 0.1 eV of the edge.", "Spin–orbit coupling on its heavy atoms can change the masses markedly.", "Values are capped at 50 mₑ. A heavier mass is only rough, and the interpolation's noise can make it far too light.", "Coordinates of k are in the reciprocal axes of the conventional cell.", "The remaining notes are on the crystal's structure and ground state.", "The gap in r²SCAN+rVV10 is typically 20 to 30% too narrow, by our tests.", "With spin–orbit coupling a gap in r²SCAN+rVV10 is usually too narrow, so it needn't be nearer the real one than the gap without."], "values": {"electron_mass_mₑ": 0.88, "electron_masses_by_direction_mₑ": {"in the ab plane": 0.59, "along c": "over 50"}, "electron_density_of_states_mass_mₑ": 3.4, "effective_density_of_conduction_states_at_300_K_per_cm3": 1.6e+20, "conduction_bottom_at": "zone-boundary point k = (0, 0.5, 1)", "distance_to_the_next_conduction_band_eV": 1.52, "hole_mass_mₑ": 1.2, "hole_masses_by_direction_mₑ": {"in the ab plane": 1.7, "along c": 0.71}, "hole_density_of_states_mass_mₑ": 1.2, "effective_density_of_valence_states_at_300_K_per_cm3": 3.4e+19, "valence_top_at": "Γ", "distance_to_the_next_valence_band_eV": 0.09}, "structure": {"cell": {"a": 4.747, "c": 32.587}, "sites": [["Ba", "6c", 0, 0, 0.3874], ["S", "3a", 0, 0, 0], ["I", "6c", 0, 0, 0.2176]], "relaxed_in": "r²SCAN+rVV10", "starting_structure": "a calculated one from the Alexandria database"}, "ground_state": {"method": "r²SCAN+rVV10", "program": "dft", "energy_above_hull_meV_per_atom": 99, "magnetic_order": "none"}, "notes_on_the_results": {"notes": ["Electrons, whose edge lies at the zone-boundary point k = (0, 0.5, 1): 0.59 mₑ in the ab plane and 100 along c, with a harmonic mean of 0.88. Their density-of-states mass, with all bands and valleys, is 3.38 mₑ. At the edge's own wavevector, the next band lies 1.90 eV higher. Among the states within 0.1 eV of the edge, that vertical distance falls to about 1.52 eV."]}, "run_times": {"this_property": ["r²SCAN+rVV10 single point with band energies (5 atoms, 49 k-points, bands at 42 k-points): 13 s on 4 vCPUs (Intel Xeon).", "r²SCAN+rVV10 single point with band energies, 4 runs (5 atoms, 49 k-points): from 4 s to 14 s (both of those: bands at 320 k-points) on 16 vCPUs, summing to 42 s.", "BoltzTraP2, band interpolation and Boltzmann transport (5 atoms, 5 bands, 488 irreducible k-points): 10 s on 4 vCPUs (Intel Xeon).", "Together these used 13 vCPU-minutes."]}}